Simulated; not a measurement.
{"formula": "EuMnPO", "space_group": "Pmc2_1", "property": "band gap", "method": {"name": "HSE06, without phonons or spin–orbit coupling", "program": "dft", "known_error": "In our tests on 44 magnetic insulators of 3d metals, HSE06 missed the measured gap, mostly an edge of absorption, by 0.7 eV on average, and was usually too wide."}, "notes": ["Whether the gap is direct is judged in the zone of the magnetic cell, which is twice as large as the crystal's primitive cell and folds its bands.", "HSE06 can hold up moments and open a false gap in a compound that is really a metal, as many with one d electron or a mixed valence are.", "HSE06 with spin–orbit coupling isn't set up here for magnets.", "Spin–orbit coupling, which is left out, splits a partly filled f shell, and may change this gap markedly.", "The remaining notes are on the crystal's structure and ground state.", "r²SCAN can make the volume of a compound of divalent Eu 5% too small. It also binds trivalent Eu too weakly, by about 0.6 eV for each Eu atom beyond its usual error, in our test against measurement.", "r²SCAN can give a metal moments that are too large, or that the real one lacks, and can choose the wrong order."], "caution": "The crystal's structure or ground state is in some doubt; see the notes after the results.", "values": {"band_gap_eV": 0.25, "gap_type": "indirect", "least_direct_gap_eV": 0.36, "band_gap_with_spin_orbit_eV": null}, "structure": {"cell": {"a": 4.411, "b": 6.183, "c": 5.895}, "sites": [["Eu", "2a", 0, 0.2402, 0], ["Mn", "2b", 0.5, 0.3647, 0.4117], ["P", "2a", 0, 0.2346, 0.5004], ["O", "2b", 0.5, 0.3565, 0.0762]], "relaxed_in": "r²SCAN", "starting_structure": "a calculated one from the Open Quantum Materials Database"}, "ground_state": {"method": "r²SCAN", "program": "dft", "energy_above_hull_meV_per_atom": 216, "band_gap_eV": 0.0, "magnetic_order": "antiferromagnetic"}, "notes_on_the_results": {"notes": ["The remaining notes are on the crystal's structure and ground state.", "Its Eu has a moment of about 6 μB, which marks it as trivalent, or nearly so. The real trivalent ion has no moment in its ground state, since its orbital moment, which is left out here, cancels its spin. r²SCAN also puts its one empty majority-spin 4f level at or just above the Fermi level, which closes any real gap or makes it far too narrow.", "r²SCAN puts europium's filled 4f states too high, which often closes a gap. In that functional the crystal's electrons nearly fill whole bands, so the real one may well be a semiconductor."]}, "run_times": {"this_property": ["HSE06 single point with band energies, 3 runs (16 atoms, 64 k-points, spin-polarised): from 2.5 min (bands at 4 k-points) to 4.0 min (bands at 7 k-points) on 16 vCPUs (Intel Xeon), summing to 9.2 min.", "HSE06 single point with band energies (16 atoms, 64 k-points, bands at 5 k-points, spin-polarised): 69 s on 32 vCPUs (AMD EPYC).", "PBEsol+U single point (16 atoms, 8 k-points, spin-polarised): 21 s on 4 vCPUs (Intel Xeon).", "PBEsol+U search for the lowest filling of the orbitals (16 atoms, 8 k-points, spin-polarised, light settings): 77 s on 4 vCPUs (Intel Xeon).", "PBEsol+U single point (16 atoms, 8 k-points, spin-polarised): 10 s on 4 vCPUs (Intel Xeon).", "Together these used 3.2 vCPU-hours."]}}